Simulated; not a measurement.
{"formula": "LaPt3Ga2", "space_group": "P6/mmm", "property": "optical response and colour of a metal", "method": {"name": "r²SCAN", "program": "dft", "known_error": "In our tests on 21 metals, its reflectance near 633 nm missed the measured one by 4 percentage points in the median, but by 19 to 28 in copper, TiN and AuAl₂, and in an earlier test by 38 in VN."}, "notes": ["The spectrum is that of independent particles, without local fields or spin–orbit coupling. The free electrons' damping isn't calculated, but taken as 0.1 eV. The transitions between bands are smeared by 0.1 eV, and their lifetimes, which would smooth peaks and dips, are left out.", "A reflectance is a flat surface's at normal incidence, and the colour is that of its mirror reflection in daylight. They and ε are means over polarisations. The film is free-standing and has that mean ε, and the sunlight is AM1.5G. The sphere is far smaller than the wavelength, and a value for a range is a mean over photon energy. The dip is the lowest clear local minimum from 390 to 750 nm, and its place is only rough.", "r²SCAN misplaces the f levels of La, so the transitions from or to them are unreliable.", "The lowest plasmon is taken as the first energy at which ε₁ rises through zero with an ε₂ under 2, or under 5 if that zero is sharp. The strongest peak of energy loss can lie far higher. Over 8 eV ε₁ often grazes zero, so the plasmon can be many eV wide, and another zero could have counted. Its energy hasn't been tested against measurement."], "values": {"unscreened_plasma_energy_of_free_electrons_eV": 5.67, "least_unscreened_plasma_energy_over_polarisations_eV": 3.72, "polarisation_of_plasmon_and_onset": "along c", "lowest_plasmon_eV": 13.1, "interband_onset_eV": null, "reflectance_percent": {"450 nm": 47, "550 nm": 55, "633 nm": 56, "650 nm": 57}, "permittivity_at_633_nm": {"ε1": -1.5, "ε2": 13}, "dip_in_reflectance": {"wavelength_nm": 400, "reflectance_percent": 32}, "interband_ε2": {"0.5 eV": 38, "0.75 eV": 43, "1 eV": 29, "1.25 eV": 19, "1.5 eV": 12, "2 eV": 12, "3 eV": 6.7, "5 eV": 12}, "plasmonic_quality_−ε1/ε2_at_633_nm": 0.12, "colour_CIELAB": {"L*": 79, "a*": -4, "b*": 8, "C*": 9}, "sunlight_absorbed_by_an_opaque_piece_percent": 39, "daylight_through_a_10_nm_film_percent": 33, "width_of_hyperbolic_range_eV": 0.0, "absorption_of_a_small_sphere_in_water_um2_per_um3": {"400 to 700 nm": 23, "700 to 1350 nm": 5.8}, "mean_interband_ε2_from_800_to_2500_nm": 29}, "structure": {"cell": {"a": 5.632, "c": 3.997}, "sites": [["La", "1a", 0, 0, 0], ["Pt", "3g", 0.5, 0, 0.5], ["Ga", "2c", "1/3", "2/3", 0]], "relaxed_in": "r²SCAN", "starting_structure": "a calculated one from the Materials Project"}, "ground_state": {"method": "r²SCAN", "program": "dft", "energy_above_hull_meV_per_atom": 0, "magnetic_order": "none"}, "notes_on_the_results": {"notes": ["The free electrons' plasma energy is 5.67 eV (3.7 across c and 8.3 along c). The plasmon is given for light polarised along c, where the crystal conducts best. That polarisation's ε₁ first rises through zero at 3.07 eV, but with an ε₂ of 4.7 that is too damped to count as a plasmon. With such a loss a zero counts only if its width is under a fifth of its energy, and this one's width is 0.88 eV. The lowest zero that is sharp, or has little loss, is the plasmon at 13.10 eV.", "Up to 8 eV, the mean ε₂ of the transitions between bands has local peaks of 44 at 0.7 eV, 15 at 2.4 eV, 9.7 at 3.5 eV and 12 at 4.9 eV. For light polarised along c, the ε₂ of the transitions between bands is already over 1 at 0.3 eV, the lowest energy that is looked at, so no onset is given. A clear window, in which it stays under 1 just above the plasmon, is looked for only where the plasmon lies under 5 eV.", "At 633 nm, by axis, ε is 4.7 + 15i across c and −14 + 7.6i along c. Depending on the polarisation, it reflects 45% across c and 79% along c, a contrast of 34 points.", "Between 0.5 and 5 eV, a small sphere of it in water absorbs with its most prominent peak at 2.84 eV, where its cross-section for each volume is 40 μm² per μm³ and ε is −2.2 + 4.7i for the polarisation that absorbs most. The sphere's plasmon needs ε₁ near −3.5 and a small ε₂.", "From 1.55 eV to 2.44 eV, ε₁ is negative for one polarisation and positive for another, and that is the widest of several such stretches. But to count as hyperbolic it has to be larger in size than ε₂ in both, and no such range is 0.05 eV wide. Within that stretch it comes nearest at 1.80 eV, where ε is 4.9 + 14i across c and −18 + 7.6i along c."]}, "run_times": {"this_property": ["r²SCAN single point with independent-particle optics (6 atoms, 704 k-points, 108 bands, k·p interpolation between the k-points): 63 s on 4 vCPUs (AMD EPYC)."]}}